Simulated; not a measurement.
{"formula": "Na4Pt3RhO8", "space_group": "C2/m", "property": "band gap", "method": {"name": "HSE06, without phonons or spin–orbit coupling", "program": "dft", "known_error": "In our one test on a magnet of a 4d or 5d metal HSE06's gap was about 2 eV wider than the measured one, and in 44 magnetic insulators of 3d metals it missed by 0.7 eV on average."}, "notes": ["Spin–orbit coupling, which is left out, may change this gap.", "An atomic sphere holds only a third to three quarters of a 4d or 5d ion's spin.", "The remaining notes are on the crystal's structure and ground state.", "The magnetic orders were compared without spin–orbit coupling, which is strong on Rh, and can change which is lowest.", "r²SCAN can choose the wrong magnetic order, or give one to a crystal that really has none."], "caution": "Some of these results are doubtful; see the notes after them.", "values": {"band_gap_eV": 1.17, "gap_type": null, "least_direct_gap_eV": null, "band_gap_with_spin_orbit_eV": null, "sizes_of_the_largest_moments_within_atomic_spheres_μB": {"Rh": 0.53}}, "structure": {"cell": {"a": 11.808, "b": 6.092, "c": 5.96, "beta": 115.17}, "sites": [["Na", "2a", 0, 0, 0], ["Na", "2b", 0, 0.5, 0], ["Na", "4f", 0.25, 0.25, 0.5], ["Pt", "2c", 0, 0, 0.5], ["Pt", "4e", 0.25, 0.25, 0], ["Rh", "2d", 0, 0.5, 0.5], ["O", "4i", 0.1849, 0, 0.7506], ["O", "4i", 0.3197, 0, 0.2433], ["O", "8j", 0.0391, 0.2506, 0.3211]], "relaxed_in": "r²SCAN", "starting_structure": "a calculated one from the Alexandria database"}, "ground_state": {"method": "r²SCAN", "program": "dft", "energy_above_hull_meV_per_atom": 78, "band_gap_eV": 0.1, "band_gap_with_spin_orbit_eV": 0.09, "magnetic_order": "antiferromagnetic"}, "notes_on_the_results": {"notes": ["Whether the gap is direct is left open, since the calculated cell, of 32 atoms, is nearly 4 copies of a smaller one, whose bands it folds together.", "HSE06 can hold up moments and open a false gap in a compound of a 4d or 5d metal that is really a metal, as many ruthenates and molybdates are.", "HSE06 with spin–orbit coupling isn't set up here for magnets. The change that the coupling makes in r²SCAN would leave a gap of 1.16 eV, but what it does to this partly filled shell there needn't hold in HSE06.", "The remaining notes are on the crystal's structure and ground state.", "The ground state's band edges weren't searched for again with spin–orbit coupling, so its gap with that may be too wide."]}, "run_times": {"this_property": ["HSE06 single point with band energies, 2 runs (32 atoms, 24 k-points, spin-polarised): 2.3 min (bands at 4 k-points) and 3.5 min (bands at 8 k-points) on 16 vCPUs (Intel Xeon)."]}}